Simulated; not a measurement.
{"material": "amorphous Ta₀.₉Sn₀.₁O₂.₄₅ on 4H-SiC", "family": "amorphous insulators on GaN and silicon carbide", "design": {"channel": "4H-SiC", "host": "Ta", "guest": "Sn", "share": 0.1, "nitrogen": 0}, "what": "one periodic stack of amorphous Ta₀.₉Sn₀.₁O₂.₄₅ and 4H-SiC(0001), with two interfaces", "formula": "Sn3Ta24C120H24O78Si120", "method": "Quenched from the melt with the learned potential PET-MAD, and partly relaxed in r²SCAN with the channel's inner planes held. The barriers use this stack's line-up, HSE06 edges for the channel, and dielectric-dependent PBE0 edges for the vibrating glass. The channel is two mirrored halves, whose backs are capped with hydrogen and face each other across a gap.", "check_against_measurements": {"summary": "Barriers for holes were compared with 18 photoemission values from three groups, mostly of simple oxides on GaN. A change of insulator within one group's values was 0.63 eV off, against 1.03 eV for predicting no change, but among the metal oxides alone it was hardly better than predicting no change. Barriers for electrons failed the same check (1.6 eV off, no better than no change), and oxynitrides, the interface's own dipole and the other properties are unchecked.", "properties": {"barrier for holes": {"bar": "missed, with an error in a change of 0.63 eV, where 0.5 was allowed and predicting no change gives 1.03", "least_change_taken_as_resolved": "0.65 eV"}}, "failed": {"barrier for electrons": "an error in a change of 1.63 eV, against a bar of 0.50 and 1.60 for predicting no change"}}, "known_limit": "Against 12 measured cases on GaN and SiC, ten of this method's conduction edges were within about 0.8 eV, as often high as low. MgO's was about 3 eV too low, and that of an oxide of Al and Ti 1.5 eV too high. So a change in the barrier for electrons between insulators was no better than predicting none.", "caveats": ["By our own rule, a cell is partly crystallised if its cations' strongest Bragg peak is over half a perfect crystal's. Glassy ones have 0.15 to 0.4 of it, and some lie between.", "The hybrid's gaps of these glasses can miss those of real films by about 2 eV either way. Silica's is 9.9 eV against a measured 8.9 (Afanas'ev and Stesmans, 2000), and MgO's barriers on GaN are 2.3 eV for holes and 0.1 for electrons, against a measured 1.2 and 2.8 (Supardan and colleagues, 2019)."], "quench_ps": 13.8, "partly_crystallised": false, "strongest_bragg_peak_of_the_cations": 0.306, "barriers_ev": {"electrons": 0.921, "holes": 1.604}, "r2scan_gap_at_one_k_point_ev": 0.015, "largest_force_left_ev_angstrom": 0.183, "structure_from_learned_potential": {"lattice_angstrom": [[9.228, 5.328, 0.0], [-9.228, 5.328, 0.0], [0.0, 0.0, 45.906]], "sites_fractional": [["Si", 0.9972, 0.5024, 0.5981], ["Si", 0.1691, 0.8402, 0.6014], ["Si", 0.9949, 0.9999, 0.5983], ["Si", 0.1684, 0.3358, 0.597], ["Si", 0.3345, 0.6656, 0.5992], ["Si", 0.3343, 0.1726, 0.5959], ["Si", 0.5009, 0.5028, 0.5956], ["Si", 0.6667, 0.8336, 0.5966], ["Si", 0.5021, 0.0125, 0.5991], ["Si", 0.6709, 0.3397, 0.5958], ["Si", 0.8339, 0.6641, 0.5981], ["Si", 0.8316, 0.1688, 0.5951], ["C", 0.1685, 0.6712, 0.5861], ["C", 0.3327, 0.0028, 0.5843], ["C", 0.1637, 0.1665, 0.5839], ["C", 0.3333, 0.5022, 0.5825], ["C", 0.499, 0.8383, 0.5856], ["C", 0.5021, 0.3365, 0.5823], ["C", 0.6692, 0.6688, 0.5833], ["C", 0.8321, 0.0014, 0.5824], ["C", 0.667, 0.1708, 0.5826], ["C", 0.835, 0.5025, 0.5819], ["C", 0.0012, 0.8353, 0.5854], ["C", 0.0011, 0.3362, 0.5839], ["Si", 0.1671, 0.6681, 0.5436], ["Si", 0.3328, 0.9996, 0.5429], ["Si", 0.1657, 0.1663, 0.5425], ["Si", 0.3331, 0.5006, 0.542], ["Si", 0.4993, 0.8343, 0.5433], ["Si", 0.5005, 0.3339, 0.5418], ["Si", 0.6675, 0.667, 0.5423], ["Si", 0.8333, 0.9999, 0.5419], ["Si", 0.6662, 0.1669, 0.5419], ["Si", 0.8337, 0.5005, 0.5418], ["Si", 0.0007, 0.8336, 0.5433], ["Si", 0.0004, 0.3342, 0.5424], ["C", 0.1667, 0.5, 0.5285], ["C", 0.3333, 0.8333, 0.5285], ["C", 0.1667, 1.0, 0.5285], ["C", 0.3333, 0.3333, 0.5285], ["C", 0.5, 0.6667, 0.5285], ["C", 0.5, 0.1667, 0.5285], ["C", 0.6667, 0.5, 0.5285], ["C", 0.8333, 0.8333, 0.5285], ["C", 0.6667, 1.0, 0.5285], ["C", 0.8333, 0.3333, 0.5285], ["C", 0.0, 0.6667, 0.5285], ["C", 0.0, 0.1667, 0.5285], ["Si", 0.1667, 0.5, 0.4873], ["Si", 0.3333, 0.8333, 0.4873], ["Si", 0.1667, 1.0, 0.4873], ["Si", 0.3333, 0.3333, 0.4873], ["Si", 0.5, 0.6667, 0.4873], ["Si", 0.5, 0.1667, 0.4873], ["Si", 0.6667, 0.5, 0.4873], ["Si", 0.8333, 0.8333, 0.4873], ["Si", 0.6667, 1.0, 0.4873], ["Si", 0.8333, 0.3333, 0.4873], ["Si", 0.0, 0.6667, 0.4873], ["Si", 0.0, 0.1667, 0.4873], ["C", 0.1667, 0.6667, 0.4735], ["C", 0.3333, 0.0, 0.4735], ["C", 0.1667, 0.1667, 0.4735], ["C", 0.3333, 0.5, 0.4735], ["C", 0.5, 0.8333, 0.4735], ["C", 0.5, 0.3333, 0.4735], ["C", 0.6667, 0.6667, 0.4735], ["C", 0.8333, 0.0, 0.4735], ["C", 0.6667, 0.1667, 0.4735], ["C", 0.8333, 0.5, 0.4735], ["C", 0.0, 0.8333, 0.4735], ["C", 0.0, 0.3333, 0.4735], ["Si", 0.1667, 0.6667, 0.4324], ["Si", 0.3333, 0.0, 0.4324], ["Si", 0.1667, 0.1667, 0.4324], ["Si", 0.3333, 0.5, 0.4324], ["Si", 0.5, 0.8333, 0.4324], ["Si", 0.5, 0.3333, 0.4324], ["Si", 0.6667, 0.6667, 0.4324], ["Si", 0.8333, 0.0, 0.4324], ["Si", 0.6667, 0.1667, 0.4324], ["Si", 0.8333, 0.5, 0.4324], ["Si", 0.0, 0.8333, 0.4324], ["Si", 0.0, 0.3333, 0.4324], ["C", 1.0, 0.5, 0.4188], ["C", 0.1667, 0.8333, 0.4188], ["C", 0.0, 0.0, 0.4188], ["C", 0.1667, 0.3333, 0.4188], ["C", 0.3333, 0.6667, 0.4188], ["C", 0.3333, 0.1667, 0.4188], ["C", 0.5, 0.5, 0.4188], ["C", 0.6667, 0.8333, 0.4188], ["C", 0.5, 1.0, 0.4188], ["C", 0.6667, 0.3333, 0.4188], ["C", 0.8333, 0.6667, 0.4188], ["C", 0.8333, 0.1667, 0.4188], ["Si", 1.0, 0.5, 0.3776], ["Si", 0.1667, 0.8333, 0.3776], ["Si", 0.0, 0.0, 0.3776], ["Si", 0.1667, 0.3333, 0.3776], ["Si", 0.3333, 0.6667, 0.3776], ["Si", 0.3333, 0.1667, 0.3776], ["Si", 0.5, 0.5, 0.3776], ["Si", 0.6667, 0.8333, 0.3776], ["Si", 0.5, 1.0, 0.3776], ["Si", 0.6667, 0.3333, 0.3776], ["Si", 0.8333, 0.6667, 0.3776], ["Si", 0.8333, 0.1667, 0.3776], ["C", 0.1667, 0.6667, 0.3638], ["C", 0.3333, 0.0, 0.3638], ["C", 0.1667, 0.1667, 0.3638], ["C", 0.3333, 0.5, 0.3638], ["C", 0.5, 0.8333, 0.3638], ["C", 0.5, 0.3333, 0.3638], ["C", 0.6667, 0.6667, 0.3638], ["C", 0.8333, 0.0, 0.3638], ["C", 0.6667, 0.1667, 0.3638], ["C", 0.8333, 0.5, 0.3638], ["C", 0.0, 0.8333, 0.3638], ["C", 0.0, 0.3333, 0.3638], ["H", 0.1667, 0.6667, 0.3405], ["H", 0.3333, 0.0, 0.3405], ["H", 0.1667, 0.1667, 0.3405], ["H", 0.3333, 0.5, 0.3405], ["H", 0.5, 0.8333, 0.3405], ["H", 0.5, 0.3333, 0.3405], ["H", 0.6667, 0.6667, 0.3405], ["H", 0.8333, 0.0, 0.3405], ["H", 0.6667, 0.1667, 0.3405], ["H", 0.8333, 0.5, 0.3405], ["H", 0.0, 0.8333, 0.3405], ["H", 0.0, 0.3333, 0.3405], ["Si", 0.0005, 0.5018, 0.0], ["Si", 0.1652, 0.8328, 0.9988], ["Si", 0.9969, 1.0, 0.9985], ["Si", 0.166, 0.3349, 0.9965], ["Si", 0.3368, 0.6725, 0.9995], ["Si", 0.337, 0.1673, 0.0007], ["Si", 0.5008, 0.5003, 0.9982], ["Si", 0.6695, 0.8358, 0.0002], ["Si", 0.4996, 0.0007, 0.0003], ["Si", 0.6658, 0.3321, 0.0011], ["Si", 0.8367, 0.6694, 0.9989], ["Si", 0.8346, 0.1699, 0.0011], ["C", 0.1675, 0.668, 0.0137], ["C", 0.3318, 0.9981, 0.0142], ["C", 0.1668, 0.1682, 0.0118], ["C", 0.3334, 0.5013, 0.0119], ["C", 0.5029, 0.8361, 0.0141], ["C", 0.501, 0.3359, 0.0144], ["C", 0.6677, 0.6666, 0.0131], ["C", 0.8343, 0.0026, 0.0143], ["C", 0.6656, 0.1658, 0.0148], ["C", 0.8331, 0.5012, 0.0139], ["C", 0.0012, 0.8358, 0.0136], ["C", 0.0033, 0.3362, 0.0138], ["Si", 0.1668, 0.6669, 0.0545], ["Si", 0.3326, 0.9992, 0.0547], ["Si", 0.1662, 0.1671, 0.0537], ["Si", 0.3329, 0.4998, 0.0537], ["Si", 0.5006, 0.8339, 0.0547], ["Si", 0.5003, 0.3343, 0.0548], ["Si", 0.6668, 0.6662, 0.0542], ["Si", 0.8336, 0.0003, 0.0548], ["Si", 0.6663, 0.1661, 0.0551], ["Si", 0.8333, 0.5005, 0.0546], ["Si", 0.0004, 0.834, 0.0543], ["Si", 0.0014, 0.3341, 0.0545], ["C", 0.1667, 0.5, 0.0684], ["C", 0.3333, 0.8333, 0.0684], ["C", 0.1667, 1.0, 0.0684], ["C", 0.3333, 0.3333, 0.0684], ["C", 0.5, 0.6667, 0.0684], ["C", 0.5, 0.1667, 0.0684], ["C", 0.6667, 0.5, 0.0684], ["C", 0.8333, 0.8333, 0.0684], ["C", 0.6667, 1.0, 0.0684], ["C", 0.8333, 0.3333, 0.0684], ["C", 0.0, 0.6667, 0.0684], ["C", 0.0, 0.1667, 0.0684], ["Si", 0.1667, 0.5, 0.1097], ["Si", 0.3333, 0.8333, 0.1097], ["Si", 0.1667, 1.0, 0.1097], ["Si", 0.3333, 0.3333, 0.1097], ["Si", 0.5, 0.6667, 0.1097], ["Si", 0.5, 0.1667, 0.1097], ["Si", 0.6667, 0.5, 0.1097], ["Si", 0.8333, 0.8333, 0.1097], ["Si", 0.6667, 1.0, 0.1097], ["Si", 0.8333, 0.3333, 0.1097], ["Si", 0.0, 0.6667, 0.1097], ["Si", 0.0, 0.1667, 0.1097], ["C", 0.1667, 0.6667, 0.1234], ["C", 0.3333, 0.0, 0.1234], ["C", 0.1667, 0.1667, 0.1234], ["C", 0.3333, 0.5, 0.1234], ["C", 0.5, 0.8333, 0.1234], ["C", 0.5, 0.3333, 0.1234], ["C", 0.6667, 0.6667, 0.1234], ["C", 0.8333, 0.0, 0.1234], ["C", 0.6667, 0.1667, 0.1234], ["C", 0.8333, 0.5, 0.1234], ["C", 0.0, 0.8333, 0.1234], ["C", 0.0, 0.3333, 0.1234], ["Si", 0.1667, 0.6667, 0.1646], ["Si", 0.3333, 0.0, 0.1646], ["Si", 0.1667, 0.1667, 0.1646], ["Si", 0.3333, 0.5, 0.1646], ["Si", 0.5, 0.8333, 0.1646], ["Si", 0.5, 0.3333, 0.1646], ["Si", 0.6667, 0.6667, 0.1646], ["Si", 0.8333, 0.0, 0.1646], ["Si", 0.6667, 0.1667, 0.1646], ["Si", 0.8333, 0.5, 0.1646], ["Si", 0.0, 0.8333, 0.1646], ["Si", 0.0, 0.3333, 0.1646], ["C", 1.0, 0.5, 0.1781], ["C", 0.1667, 0.8333, 0.1781], ["C", 0.0, 0.0, 0.1781], ["C", 0.1667, 0.3333, 0.1781], ["C", 0.3333, 0.6667, 0.1781], ["C", 0.3333, 0.1667, 0.1781], ["C", 0.5, 0.5, 0.1781], ["C", 0.6667, 0.8333, 0.1781], ["C", 0.5, 1.0, 0.1781], ["C", 0.6667, 0.3333, 0.1781], ["C", 0.8333, 0.6667, 0.1781], ["C", 0.8333, 0.1667, 0.1781], ["Si", 1.0, 0.5, 0.2194], ["Si", 0.1667, 0.8333, 0.2194], ["Si", 0.0, 0.0, 0.2194], ["Si", 0.1667, 0.3333, 0.2194], ["Si", 0.3333, 0.6667, 0.2194], ["Si", 0.3333, 0.1667, 0.2194], ["Si", 0.5, 0.5, 0.2194], ["Si", 0.6667, 0.8333, 0.2194], ["Si", 0.5, 1.0, 0.2194], ["Si", 0.6667, 0.3333, 0.2194], ["Si", 0.8333, 0.6667, 0.2194], ["Si", 0.8333, 0.1667, 0.2194], ["C", 0.1667, 0.6667, 0.2331], ["C", 0.3333, 0.0, 0.2331], ["C", 0.1667, 0.1667, 0.2331], ["C", 0.3333, 0.5, 0.2331], ["C", 0.5, 0.8333, 0.2331], ["C", 0.5, 0.3333, 0.2331], ["C", 0.6667, 0.6667, 0.2331], ["C", 0.8333, 0.0, 0.2331], ["C", 0.6667, 0.1667, 0.2331], ["C", 0.8333, 0.5, 0.2331], ["C", 0.0, 0.8333, 0.2331], ["C", 0.0, 0.3333, 0.2331], ["H", 0.1667, 0.6667, 0.2564], ["H", 0.3333, 0.0, 0.2564], ["H", 0.1667, 0.1667, 0.2564], ["H", 0.3333, 0.5, 0.2564], ["H", 0.5, 0.8333, 0.2564], ["H", 0.5, 0.3333, 0.2564], ["H", 0.6667, 0.6667, 0.2564], ["H", 0.8333, 0.0, 0.2564], ["H", 0.6667, 0.1667, 0.2564], ["H", 0.8333, 0.5, 0.2564], ["H", 0.0, 0.8333, 0.2564], ["H", 0.0, 0.3333, 0.2564], ["O", 0.9953, 0.6479, 0.885], ["O", 0.7352, 0.4961, 0.8413], ["O", 0.8172, 0.1563, 0.6312], ["O", 0.1974, 0.3768, 0.8717], ["O", 0.3586, 0.4803, 0.8252], ["O", 0.3837, 0.5502, 0.7699], ["O", 0.6615, 0.3133, 0.9661], ["O", 0.9479, 0.1305, 0.6828], ["O", 0.6634, 0.9569, 0.6823], ["O", 0.6707, 0.6751, 0.9201], ["O", 0.6689, 0.6048, 0.7879], ["Ta", 0.3802, 0.561, 0.8612], ["O", 0.9012, 0.3758, 0.6832], ["O", 0.182, 0.6938, 0.9202], ["O", 0.3479, 0.192, 0.6312], ["Ta", 0.8422, 0.5052, 0.6621], ["Ta", 0.4934, 0.1804, 0.9359], ["O", 0.9452, 0.3143, 0.7377], ["Ta", 0.1735, 0.3271, 0.9175], ["O", 0.8922, 0.8201, 0.8167], ["O", 0.9725, 0.9909, 0.9637], ["Ta", 0.8733, 0.3134, 0.7749], ["O", 0.6399, 0.6552, 0.7311], ["O", 0.8441, 0.4721, 0.7857], ["O", 0.3537, 0.7032, 0.9649], ["Ta", 0.0459, 0.5718, 0.8554], ["O", 0.3618, 0.0062, 0.918], ["Ta", 0.8219, 0.6089, 0.8097], ["O", 0.3393, 0.5272, 0.9128], ["Ta", 0.8116, 0.0101, 0.654], ["Ta", 0.183, 0.8533, 0.6806], ["O", 0.0418, 0.1513, 0.8939], ["Ta", 0.1551, 0.0819, 0.7423], ["O", 0.5423, 0.383, 0.7365], ["O", 0.9752, 0.4957, 0.6328], ["Ta", 0.4992, 0.2365, 0.7643], ["O", 0.162, 0.8206, 0.9635], ["O", 0.1342, 0.2196, 0.7233], ["Ta", 0.8218, 0.8592, 0.9351], ["O", 0.2415, 0.6378, 0.8599], ["Ta", 0.8788, 0.9834, 0.8047], ["O", 0.3388, 0.6422, 0.6347], ["O", 0.9887, 0.5024, 0.9649], ["Sn", 0.4945, 0.8034, 0.7019], ["O", 0.4987, 0.4928, 0.963], ["O", 0.4884, 0.0, 0.9647], ["Ta", 0.5729, 0.6934, 0.7654], ["Ta", 0.8393, 0.3235, 0.9375], ["O", 0.6938, 0.8623, 0.7906], ["O", 0.5027, 0.496, 0.8765], ["Ta", 0.4881, 0.2002, 0.6576], ["O", 0.6767, 0.8398, 0.6321], ["O", 0.4947, 0.8484, 0.9078], ["O", 0.969, 0.9979, 0.6337], ["O", 0.6748, 0.3453, 0.6316], ["O", 0.0844, 0.1883, 0.8224], ["O", 0.2801, 0.2393, 0.7719], ["Ta", 0.9981, 0.6774, 0.9306], ["O", 0.7813, 0.9648, 0.9083], ["O", 0.9695, 0.8286, 0.918], ["O", 0.76, 0.6062, 0.6859], ["O", 0.4923, 0.5024, 0.6307], ["O", 0.0229, 0.661, 0.8232], ["O", 0.8324, 0.6393, 0.6328], ["O", 0.4093, 0.3631, 0.6784], ["Ta", 0.0172, 0.3109, 0.7003], ["O", 0.0177, 0.6694, 0.6797], ["O", 0.0001, 0.0079, 0.7698], ["O", 0.8402, 0.1892, 0.9664], ["O", 0.1184, 0.938, 0.7107], ["Sn", 0.5451, 0.2903, 0.8489], ["O", 0.9503, 0.359, 0.8537], ["O", 0.836, 0.0222, 0.8481], ["O", 0.8396, 0.4926, 0.9236], ["Ta", 0.5793, 0.4986, 0.7021], ["Ta", 0.339, 0.4825, 0.6569], ["O", 0.5672, 0.3543, 0.9145], ["O", 0.6379, 0.3467, 0.6833], ["O", 0.4865, 0.624, 0.6863], ["O", 0.1592, 0.3341, 0.961], ["O", 0.5373, 0.7594, 0.8556], ["O", 0.5257, 0.8219, 0.7434], ["O", 0.8552, 0.6851, 0.9638], ["O", 0.1971, 0.4555, 0.6871], ["O", 0.8395, 0.1481, 0.7948], ["Ta", 0.0084, 0.2155, 0.8579], ["O", 0.3678, 0.0589, 0.6826], ["O", 0.3123, 0.2744, 0.9206], ["Ta", 0.3588, 0.8347, 0.9346], ["O", 0.6823, 0.8397, 0.9653], ["O", 0.6624, 0.2158, 0.7609], ["Sn", 0.2315, 0.3725, 0.7917], ["O", 0.1835, 0.3438, 0.6325], ["O", 0.6113, 0.0724, 0.8634], ["Ta", 0.5049, 0.4911, 0.9199], ["O", 0.3646, 0.1709, 0.9663], ["O", 0.9931, 0.3464, 0.9152], ["O", 0.3356, 0.0697, 0.7494], ["O", 0.5125, 0.2724, 0.8038], ["O", 0.1814, 0.8611, 0.6374], ["O", 0.0719, 0.4138, 0.7897], ["Ta", 0.6421, 0.9349, 0.8766], ["O", 0.5096, 0.0554, 0.634], ["O", 0.6658, 0.1788, 0.921], ["O", 0.3062, 0.7893, 0.6942]]}, "structure_after_r2scan": {"lattice_angstrom": [[9.228, 5.328, 0.0], [-9.228, 5.328, 0.0], [0.0, 0.0, 45.906]], "sites_fractional": [["Si", 0.9962, 0.5, 0.5979], ["Si", 0.1687, 0.8383, 0.6013], ["Si", 0.9944, 0.998, 0.598], ["Si", 0.1676, 0.3336, 0.5968], ["Si", 0.3337, 0.6633, 0.5994], ["Si", 0.3335, 0.1704, 0.5959], ["Si", 0.5001, 0.501, 0.5956], ["Si", 0.6658, 0.8316, 0.5964], ["Si", 0.5013, 0.011, 0.599], ["Si", 0.6695, 0.3379, 0.5959], ["Si", 0.834, 0.6625, 0.5983], ["Si", 0.8302, 0.166, 0.5953], ["C", 0.1672, 0.6686, 0.5862], ["C", 0.3315, 0.0005, 0.5841], ["C", 0.1629, 0.1643, 0.5838], ["C", 0.332, 0.5, 0.5824], ["C", 0.4975, 0.836, 0.5857], ["C", 0.5007, 0.3346, 0.5822], ["C", 0.6683, 0.6665, 0.5832], ["C", 0.8311, 0.9993, 0.5822], ["C", 0.6663, 0.169, 0.5826], ["C", 0.8336, 0.5003, 0.5819], ["C", 0.0003, 0.8331, 0.5853], ["C", 0.9996, 0.3335, 0.584], ["Si", 0.1673, 0.6678, 0.5436], ["Si", 0.3329, 0.9996, 0.5429], ["Si", 0.1658, 0.1661, 0.5425], ["Si", 0.3332, 0.5005, 0.542], ["Si", 0.4992, 0.8342, 0.5433], ["Si", 0.5007, 0.334, 0.5418], ["Si", 0.6678, 0.6668, 0.5423], ["Si", 0.8334, 1.0, 0.5419], ["Si", 0.6665, 0.1671, 0.542], ["Si", 0.8336, 0.5004, 0.5419], ["Si", 0.0007, 0.8335, 0.5434], ["Si", 0.0003, 0.3339, 0.5425], ["C", 0.1667, 0.5, 0.5285], ["C", 0.3333, 0.8333, 0.5285], ["C", 0.1667, 1.0, 0.5285], ["C", 0.3333, 0.3333, 0.5285], ["C", 0.5, 0.6667, 0.5285], ["C", 0.5, 0.1667, 0.5285], ["C", 0.6667, 0.5, 0.5285], ["C", 0.8333, 0.8333, 0.5285], ["C", 0.6667, 1.0, 0.5285], ["C", 0.8333, 0.3333, 0.5285], ["C", 0.0, 0.6667, 0.5285], ["C", 0.0, 0.1667, 0.5285], ["Si", 0.1667, 0.5, 0.4873], ["Si", 0.3333, 0.8333, 0.4873], ["Si", 0.1667, 1.0, 0.4873], ["Si", 0.3333, 0.3333, 0.4873], ["Si", 0.5, 0.6667, 0.4873], ["Si", 0.5, 0.1667, 0.4873], ["Si", 0.6667, 0.5, 0.4873], ["Si", 0.8333, 0.8333, 0.4873], ["Si", 0.6667, 1.0, 0.4873], ["Si", 0.8333, 0.3333, 0.4873], ["Si", 0.0, 0.6667, 0.4873], ["Si", 0.0, 0.1667, 0.4873], ["C", 0.1667, 0.6667, 0.4735], ["C", 0.3333, 0.0, 0.4735], ["C", 0.1667, 0.1667, 0.4735], ["C", 0.3333, 0.5, 0.4735], ["C", 0.5, 0.8333, 0.4735], ["C", 0.5, 0.3333, 0.4735], ["C", 0.6667, 0.6667, 0.4735], ["C", 0.8333, 0.0, 0.4735], ["C", 0.6667, 0.1667, 0.4735], ["C", 0.8333, 0.5, 0.4735], ["C", 0.0, 0.8333, 0.4735], ["C", 0.0, 0.3333, 0.4735], ["Si", 0.1667, 0.6667, 0.4324], ["Si", 0.3333, 0.0, 0.4324], ["Si", 0.1667, 0.1667, 0.4324], ["Si", 0.3333, 0.5, 0.4324], ["Si", 0.5, 0.8333, 0.4324], ["Si", 0.5, 0.3333, 0.4324], ["Si", 0.6667, 0.6667, 0.4324], ["Si", 0.8333, 0.0, 0.4324], ["Si", 0.6667, 0.1667, 0.4324], ["Si", 0.8333, 0.5, 0.4324], ["Si", 0.0, 0.8333, 0.4324], ["Si", 0.0, 0.3333, 0.4324], ["C", 1.0, 0.5, 0.4188], ["C", 0.1667, 0.8333, 0.4188], ["C", 0.0, 0.0, 0.4188], ["C", 0.1667, 0.3333, 0.4188], ["C", 0.3333, 0.6667, 0.4188], ["C", 0.3333, 0.1667, 0.4188], ["C", 0.5, 0.5, 0.4188], ["C", 0.6667, 0.8333, 0.4188], ["C", 0.5, 1.0, 0.4188], ["C", 0.6667, 0.3333, 0.4188], ["C", 0.8333, 0.6667, 0.4188], ["C", 0.8333, 0.1667, 0.4188], ["Si", 1.0, 0.5, 0.3776], ["Si", 0.1667, 0.8333, 0.3776], ["Si", 0.0, 0.0, 0.3776], ["Si", 0.1667, 0.3333, 0.3776], ["Si", 0.3333, 0.6667, 0.3776], ["Si", 0.3333, 0.1667, 0.3776], ["Si", 0.5, 0.5, 0.3776], ["Si", 0.6667, 0.8333, 0.3776], ["Si", 0.5, 1.0, 0.3776], ["Si", 0.6667, 0.3333, 0.3776], ["Si", 0.8333, 0.6667, 0.3776], ["Si", 0.8333, 0.1667, 0.3776], ["C", 0.1667, 0.6667, 0.3638], ["C", 0.3333, 0.0, 0.3638], ["C", 0.1667, 0.1667, 0.3638], ["C", 0.3333, 0.5, 0.3638], ["C", 0.5, 0.8333, 0.3638], ["C", 0.5, 0.3333, 0.3638], ["C", 0.6667, 0.6667, 0.3638], ["C", 0.8333, 0.0, 0.3638], ["C", 0.6667, 0.1667, 0.3638], ["C", 0.8333, 0.5, 0.3638], ["C", 0.0, 0.8333, 0.3638], ["C", 0.0, 0.3333, 0.3638], ["H", 0.1667, 0.6667, 0.3405], ["H", 0.3333, 0.0, 0.3405], ["H", 0.1667, 0.1667, 0.3405], ["H", 0.3333, 0.5, 0.3405], ["H", 0.5, 0.8333, 0.3405], ["H", 0.5, 0.3333, 0.3405], ["H", 0.6667, 0.6667, 0.3405], ["H", 0.8333, 0.0, 0.3405], ["H", 0.6667, 0.1667, 0.3405], ["H", 0.8333, 0.5, 0.3405], ["H", 0.0, 0.8333, 0.3405], ["H", 0.0, 0.3333, 0.3405], ["Si", 0.0008, 0.5005, 0.9998], ["Si", 0.1656, 0.8309, 0.9986], ["Si", 0.9973, 0.9985, 0.9983], ["Si", 0.1665, 0.3334, 0.9963], ["Si", 0.3367, 0.6698, 0.9996], ["Si", 0.3371, 0.1655, 0.0002], ["Si", 0.501, 0.4982, 0.9981], ["Si", 0.669, 0.8331, 0.9999], ["Si", 0.4998, 0.9986, 0.0003], ["Si", 0.6661, 0.3301, 0.0008], ["Si", 0.8363, 0.6677, 0.9988], ["Si", 0.835, 0.1681, 0.0009], ["C", 0.167, 0.6654, 0.0136], ["C", 0.3312, 0.9959, 0.0139], ["C", 0.1664, 0.1658, 0.0115], ["C", 0.333, 0.4987, 0.0118], ["C", 0.5022, 0.8334, 0.0139], ["C", 0.5004, 0.3334, 0.014], ["C", 0.6667, 0.6638, 0.013], ["C", 0.8334, 0.0, 0.014], ["C", 0.6653, 0.1635, 0.0146], ["C", 0.8324, 0.499, 0.0135], ["C", 0.0006, 0.8334, 0.0133], ["C", 0.0028, 0.3342, 0.0135], ["Si", 0.167, 0.6669, 0.0544], ["Si", 0.3328, 0.9992, 0.0546], ["Si", 0.1666, 0.1669, 0.0536], ["Si", 0.3333, 0.4998, 0.0537], ["Si", 0.5011, 0.834, 0.0547], ["Si", 0.5007, 0.3343, 0.0547], ["Si", 0.667, 0.6661, 0.0542], ["Si", 0.8338, 0.0004, 0.0546], ["Si", 0.6665, 0.1661, 0.055], ["Si", 0.8335, 0.5005, 0.0545], ["Si", 0.0008, 0.834, 0.0542], ["Si", 0.0017, 0.3344, 0.0544], ["C", 0.1667, 0.5, 0.0684], ["C", 0.3333, 0.8333, 0.0684], ["C", 0.1667, 1.0, 0.0684], ["C", 0.3333, 0.3333, 0.0684], ["C", 0.5, 0.6667, 0.0684], ["C", 0.5, 0.1667, 0.0684], ["C", 0.6667, 0.5, 0.0684], ["C", 0.8333, 0.8333, 0.0684], ["C", 0.6667, 1.0, 0.0684], ["C", 0.8333, 0.3333, 0.0684], ["C", 0.0, 0.6667, 0.0684], ["C", 0.0, 0.1667, 0.0684], ["Si", 0.1667, 0.5, 0.1097], ["Si", 0.3333, 0.8333, 0.1097], ["Si", 0.1667, 1.0, 0.1097], ["Si", 0.3333, 0.3333, 0.1097], ["Si", 0.5, 0.6667, 0.1097], ["Si", 0.5, 0.1667, 0.1097], ["Si", 0.6667, 0.5, 0.1097], ["Si", 0.8333, 0.8333, 0.1097], ["Si", 0.6667, 1.0, 0.1097], ["Si", 0.8333, 0.3333, 0.1097], ["Si", 0.0, 0.6667, 0.1097], ["Si", 0.0, 0.1667, 0.1097], ["C", 0.1667, 0.6667, 0.1234], ["C", 0.3333, 0.0, 0.1234], ["C", 0.1667, 0.1667, 0.1234], ["C", 0.3333, 0.5, 0.1234], ["C", 0.5, 0.8333, 0.1234], ["C", 0.5, 0.3333, 0.1234], ["C", 0.6667, 0.6667, 0.1234], ["C", 0.8333, 0.0, 0.1234], ["C", 0.6667, 0.1667, 0.1234], ["C", 0.8333, 0.5, 0.1234], ["C", 0.0, 0.8333, 0.1234], ["C", 0.0, 0.3333, 0.1234], ["Si", 0.1667, 0.6667, 0.1646], ["Si", 0.3333, 0.0, 0.1646], ["Si", 0.1667, 0.1667, 0.1646], ["Si", 0.3333, 0.5, 0.1646], ["Si", 0.5, 0.8333, 0.1646], ["Si", 0.5, 0.3333, 0.1646], ["Si", 0.6667, 0.6667, 0.1646], ["Si", 0.8333, 0.0, 0.1646], ["Si", 0.6667, 0.1667, 0.1646], ["Si", 0.8333, 0.5, 0.1646], ["Si", 0.0, 0.8333, 0.1646], ["Si", 0.0, 0.3333, 0.1646], ["C", 1.0, 0.5, 0.1781], ["C", 0.1667, 0.8333, 0.1781], ["C", 0.0, 0.0, 0.1781], ["C", 0.1667, 0.3333, 0.1781], ["C", 0.3333, 0.6667, 0.1781], ["C", 0.3333, 0.1667, 0.1781], ["C", 0.5, 0.5, 0.1781], ["C", 0.6667, 0.8333, 0.1781], ["C", 0.5, 1.0, 0.1781], ["C", 0.6667, 0.3333, 0.1781], ["C", 0.8333, 0.6667, 0.1781], ["C", 0.8333, 0.1667, 0.1781], ["Si", 1.0, 0.5, 0.2194], ["Si", 0.1667, 0.8333, 0.2194], ["Si", 0.0, 0.0, 0.2194], ["Si", 0.1667, 0.3333, 0.2194], ["Si", 0.3333, 0.6667, 0.2194], ["Si", 0.3333, 0.1667, 0.2194], ["Si", 0.5, 0.5, 0.2194], ["Si", 0.6667, 0.8333, 0.2194], ["Si", 0.5, 1.0, 0.2194], ["Si", 0.6667, 0.3333, 0.2194], ["Si", 0.8333, 0.6667, 0.2194], ["Si", 0.8333, 0.1667, 0.2194], ["C", 0.1667, 0.6667, 0.2331], ["C", 0.3333, 0.0, 0.2331], ["C", 0.1667, 0.1667, 0.2331], ["C", 0.3333, 0.5, 0.2331], ["C", 0.5, 0.8333, 0.2331], ["C", 0.5, 0.3333, 0.2331], ["C", 0.6667, 0.6667, 0.2331], ["C", 0.8333, 0.0, 0.2331], ["C", 0.6667, 0.1667, 0.2331], ["C", 0.8333, 0.5, 0.2331], ["C", 0.0, 0.8333, 0.2331], ["C", 0.0, 0.3333, 0.2331], ["H", 0.1667, 0.6667, 0.2564], ["H", 0.3333, 0.0, 0.2564], ["H", 0.1667, 0.1667, 0.2564], ["H", 0.3333, 0.5, 0.2564], ["H", 0.5, 0.8333, 0.2564], ["H", 0.5, 0.3333, 0.2564], ["H", 0.6667, 0.6667, 0.2564], ["H", 0.8333, 0.0, 0.2564], ["H", 0.6667, 0.1667, 0.2564], ["H", 0.8333, 0.5, 0.2564], ["H", 0.0, 0.8333, 0.2564], ["H", 0.0, 0.3333, 0.2564], ["O", 0.9908, 0.6364, 0.8853], ["O", 0.74, 0.4908, 0.8424], ["O", 0.8128, 0.1479, 0.6313], ["O", 0.1915, 0.3613, 0.872], ["O", 0.35, 0.4734, 0.8259], ["O", 0.3787, 0.5344, 0.7704], ["O", 0.6618, 0.3094, 0.9656], ["O", 0.9477, 0.1291, 0.6818], ["O", 0.6627, 0.9445, 0.6831], ["O", 0.6688, 0.6654, 0.9182], ["O", 0.6681, 0.5937, 0.7883], ["Ta", 0.3742, 0.5516, 0.8623], ["O", 0.905, 0.3737, 0.6831], ["O", 0.1804, 0.6861, 0.9198], ["O", 0.3454, 0.1875, 0.6311], ["Ta", 0.8428, 0.5, 0.6625], ["Ta", 0.493, 0.1707, 0.936], ["O", 0.9204, 0.2931, 0.7376], ["Ta", 0.1696, 0.3156, 0.9173], ["O", 0.8914, 0.8096, 0.8168], ["O", 0.9725, 0.9862, 0.9632], ["Ta", 0.8626, 0.2996, 0.7757], ["O", 0.6355, 0.6409, 0.732], ["O", 0.844, 0.4664, 0.7852], ["O", 0.3504, 0.6937, 0.9647], ["Ta", 0.0396, 0.5586, 0.8559], ["O", 0.3622, 0.9989, 0.9174], ["Ta", 0.824, 0.6017, 0.81], ["O", 0.3435, 0.5202, 0.9107], ["Ta", 0.8097, 0.0025, 0.6539], ["Ta", 0.1837, 0.8488, 0.6806], ["O", 0.0378, 0.1397, 0.8953], ["Ta", 0.1468, 0.0699, 0.7433], ["O", 0.5329, 0.3647, 0.7371], ["O", 0.9716, 0.4892, 0.6325], ["Ta", 0.484, 0.2301, 0.7679], ["O", 0.162, 0.8158, 0.9631], ["O", 0.121, 0.2061, 0.7244], ["Ta", 0.822, 0.8491, 0.9358], ["O", 0.2358, 0.6238, 0.8602], ["Ta", 0.872, 0.9712, 0.8056], ["O", 0.3363, 0.6362, 0.6348], ["O", 0.9889, 0.5002, 0.9644], ["Sn", 0.4927, 0.7928, 0.7027], ["O", 0.4988, 0.4878, 0.9625], ["O", 0.488, 0.9949, 0.9644], ["Ta", 0.5679, 0.6783, 0.7663], ["Ta", 0.8392, 0.3189, 0.9375], ["O", 0.6883, 0.8484, 0.7913], ["O", 0.4945, 0.469, 0.8746], ["Ta", 0.4862, 0.1982, 0.6579], ["O", 0.6737, 0.8354, 0.6317], ["O", 0.4901, 0.8338, 0.9085], ["O", 0.9672, 0.9937, 0.6333], ["O", 0.6711, 0.3436, 0.6318], ["O", 0.0797, 0.1788, 0.823], ["O", 0.2694, 0.2308, 0.7721], ["Ta", 0.9968, 0.6695, 0.9308], ["O", 0.7814, 0.9552, 0.909], ["O", 0.9704, 0.8216, 0.9177], ["O", 0.7555, 0.5973, 0.6859], ["O", 0.4902, 0.4995, 0.6306], ["O", 0.0239, 0.6503, 0.8234], ["O", 0.8337, 0.6367, 0.6329], ["O", 0.4121, 0.355, 0.6774], ["Ta", 0.0137, 0.3017, 0.7015], ["O", 0.017, 0.6647, 0.6793], ["O", 0.9914, 0.9932, 0.7702], ["O", 0.8408, 0.1848, 0.966], ["O", 0.1169, 0.9315, 0.7108], ["Sn", 0.5393, 0.3107, 0.8519], ["O", 0.9467, 0.3461, 0.8529], ["O", 0.8332, 0.0072, 0.8486], ["O", 0.8347, 0.4862, 0.9236], ["Ta", 0.5769, 0.4857, 0.7029], ["Ta", 0.3367, 0.477, 0.6569], ["O", 0.5643, 0.3428, 0.9136], ["O", 0.6383, 0.3375, 0.6842], ["O", 0.4839, 0.6136, 0.6868], ["O", 0.1599, 0.3308, 0.9608], ["O", 0.5379, 0.7424, 0.8562], ["O", 0.5217, 0.8084, 0.744], ["O", 0.8509, 0.6809, 0.9634], ["O", 0.1958, 0.4434, 0.6879], ["O", 0.8345, 0.1344, 0.795], ["Ta", 0.0026, 0.2027, 0.8588], ["O", 0.3642, 0.0526, 0.682], ["O", 0.3107, 0.2672, 0.9202], ["Ta", 0.3559, 0.8264, 0.935], ["O", 0.6791, 0.8303, 0.9649], ["O", 0.6454, 0.2057, 0.7671], ["Sn", 0.2228, 0.3617, 0.7932], ["O", 0.1823, 0.3393, 0.6324], ["O", 0.6099, 0.0541, 0.8645], ["Ta", 0.5049, 0.482, 0.9201], ["O", 0.363, 0.1653, 0.9658], ["O", 0.9919, 0.3435, 0.9143], ["O", 0.327, 0.0598, 0.7521], ["O", 0.4917, 0.2832, 0.8072], ["O", 0.1802, 0.8558, 0.6372], ["O", 0.0646, 0.4026, 0.7886], ["Ta", 0.6395, 0.9181, 0.8779], ["O", 0.5078, 0.0536, 0.6338], ["O", 0.6672, 0.1724, 0.9208], ["O", 0.3079, 0.7838, 0.6935]]}, "definitions": "The barrier for holes is the channel's valence edge less the insulator's, and that for electrons is the insulator's conduction edge less the channel's. By our own rule, the glass's valence edge passes over one filled level for every 20 anions, which in oxides usually puts it 0.2 to 0.7 eV under the highest, and with nitrogen can put it further. Its conduction edge passes over up to as many empty levels that are spread over fewer than ten atoms.", "run_times": ["r²SCAN and HSE06 on the channel's crystal (8 atoms): 8 s on 16 vCPUs (Intel Xeon).", "melt, quench and vibrations of the glass with PET-MAD, 6 runs (100 atoms): 911 to 2,819 s each on 4 vCPUs (AMD EPYC, Intel Xeon).", "r²SCAN relaxation of the glass in the DFT code, 6 runs (100 atoms): 251 to 577 s each on 16 vCPUs (Intel Xeon).", "levels of the glass in the DFT code, once with HSE06 and twice with dielectric-dependent PBE0, 6 runs (100 atoms): 369 to 763 s each on 16 vCPUs (Intel Xeon).", "melt and quench of the insulator on the channel with PET-MAD, 10 runs (273 atoms): 1,019 to 1,316 s each on 16 vCPUs (AMD EPYC).", "r²SCAN relaxation of the stack in the DFT code, 10 runs (369 atoms): 295 to 936 s each on 16 vCPUs (Intel Xeon)."]}